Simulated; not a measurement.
{"material": "amorphous SiO₂/largely crystalline HfO₂ with an oxide layer of Tc", "family": "dipole layers between amorphous silica and largely crystalline hafnia", "design": {"dopant": "Tc", "codopant": null, "share": 50}, "added_cations_1e14_per_cm2": {"Tc": 7.26}, "method": "Learned potentials made this structure. NEP89 quenched the two films, and PET-MAD relaxed them, and then, with every mass set to 25 u, melted the middle of the stack at 5000 K, held it at 3200 K for 4.5 ps, cooled it to 1400 K in 9 ps and then to 100 K, and relaxed it. r²SCAN at 500 eV (PAW, Γ point, dipole correction) then relaxed it for up to 12 steps, towards 0.12 eV/Å. Atoms tagged 0 stayed where the potentials put them, and those tagged 2 moved as one body. The undoped stacks' and crystalline oxides' values were calculated beforehand in the DFT code, with the same PAW files. A threshold shift is the vacuum step of a blank, which is the same stack with a layer of HfO₂, less this stack's. In trials with Tc alone, no chain of bonds joined the silica to the hafnia in 8 of 11 cells. The shift of such a cell is that of two separate faces with the oxide between them, and not of a bonded gate stack.", "check_against_measurements": "This method missed its check: for six elements, differences between mean shifts were 0.32 V off, where 0.25 was allowed and predicting no change gives 0.44. That supports a large change's direction, and not its size. The other quantities are unchecked. No measured shift was compared for Tc.", "limits": "There is no silicon channel, gate metal or fixed charge, and the layer was put at the interface by hand. The potentials have no explicit long-range electrostatics. PET-MAD's energies favour large dipoles more than r²SCAN's do, so it probably exaggerates differences between layers. The slab's free faces can set its gap. The melt's height is fixed by an assumed volume for each oxide, which the added thickness mostly repeats.", "note": "This is one small glass. Its step scatters from glass to glass by 0.6 to 1.2 V, depending on the layer, so only the mean of many is a prediction. A state's shares are as the DFT code divides it among the atoms, and another division would give other shares.", "zero_of_the_shifts": "The blank only adds HfO₂ to HfO₂, which should shift nothing, yet its vacuum step lies 0.26 ± 0.05 V from that of the stack with no layer, for an unknown cause. So the zero of these shifts is unsure by about that much, and those from the blank were mostly more negative than the measured ones.", "r2SCAN": {"vacuum_step_hafnia_less_silica_eV": -0.217, "slab_gap_eV": 0.812, "highest_filled_state_shares": {"O": 0.95, "Si": 0.0, "Hf": 0.05, "Tc": 0.0}, "lowest_empty_state_shares": {"O": 0.48, "Si": 0.02, "Hf": 0.0, "Tc": 0.51}, "threshold_shift_V": -1.049, "largest_force_left_eV_per_angstrom": 0.295, "dopants": {"Tc": {"effective_coordination_number": 3.93, "oxygen_bond_angstrom": 1.733, "share_of_its_oxygens_on_Si": 0.12, "share_of_its_oxygens_on_Hf": 0.32}}, "Si_O_Si_bridges": 46, "oxygens_on_one_Si": 4, "O_O_bonds": 0}, "structure_from_the_learned_potentials": {"cell_angstrom": [10.5, 10.5, 32.0], "elements": "O O Si O O O O O O Si Si O Si Si Si O O O Si O O O Si O O O Si Si O O Si O O O Si O Si O O Si O O O O O Si O Si O Si Si O O Si Si Si O O O O O Si O O O O Si Si O O O O Hf O O Hf Hf O O Hf O O O Hf O O O O O O O O O Hf O O O Hf Hf O O Hf O Hf O O Hf O Hf O Hf O O O Hf O Hf Hf O O O O O Hf Hf O Hf Hf Hf Hf O O O O O O Hf O O O O Hf O O Tc O Tc O O Tc O O Tc O Tc O O O O O O O O O Tc Tc O O O O Tc O O O O O O O O O", "tags": "011110111000001011111011111000010110111000100010011000110110111011010101211221211111222112112222112221111222212121111222221121121111112211222222111111111111111111111111111111111111", "positions_angstrom": [[4.499, 5.243, 7.853], [1.614, 2.487, 9.811], [5.149, 4.394, 11.73], [4.495, 9.614, 13.65], [1.797, 9.68, 13.725], [5.368, 9.921, 7.683], [6.163, 5.645, 11.997], [0.06, 8.426, 12.264], [7.989, 7.116, 10.737], [0.792, 3.009, 8.504], [7.914, 2.068, 6.229], [8.447, 5.785, 8.363], [2.76, 0.124, 5.489], [0.438, 2.083, 5.719], [8.707, 5.894, 9.951], [2.792, 8.955, 5.076], [1.976, 3.235, 12.294], [10.216, 6.172, 10.403], [0.604, 7.192, 11.291], [8.19, 4.478, 10.563], [5.784, 6.764, 9.631], [0.823, 3.657, 5.334], [2.883, 8.182, 10.277], [5.806, 1.113, 9.686], [5.917, 8.316, 11.808], [7.95, 1.875, 10.729], [1.076, 2.251, 11.369], [3.788, 9.513, 7.877], [1.086, 4.467, 7.785], [6.609, 2.054, 5.224], [2.963, 7.455, 5.906], [3.287, 6.687, 9.812], [4.731, 3.863, 5.599], [5.763, 2.897, 11.856], [4.522, 5.795, 9.335], [4.02, 1.155, 5.071], [2.302, 4.762, 12.744], [1.29, 8.11, 10.133], [3.17, 8.376, 11.854], [8.201, 5.135, 6.906], [9.337, 1.757, 5.476], [6.716, 5.608, 6.337], [10.126, 2.924, 11.527], [8.079, 3.522, 6.933], [2.84, 0.066, 7.108], [6.01, 0.874, 8.099], [4.605, 4.446, 10.21], [5.057, 2.26, 5.757], [9.622, 5.495, 6.135], [8.969, 3.074, 10.437], [6.415, 1.591, 11.118], [3.342, 8.028, 7.384], [1.396, 0.926, 5.029], [5.08, 5.308, 6.324], [0.446, 9.965, 12.831], [3.114, 8.812, 13.403], [7.493, 1.018, 7.42], [0.972, 0.66, 11.764], [1.541, 6.055, 12.07], [1.676, 6.366, 5.923], [3.916, 4.78, 12.694], [5.929, 9.507, 12.898], [9.733, 3.062, 9.019], [4.261, 6.503, 5.526], [3.52, 9.424, 9.475], [0.685, 6.516, 16.019], [0.707, 5.04, 6.273], [6.435, 6.978, 11.104], [0.707, 1.94, 7.301], [1.993, 4.956, 14.336], [5.08, 1.998, 7.37], [6.301, 0.386, 12.179], [9.071, 4.688, 25.432], [1.634, 6.455, 18.858], [8.885, 6.825, 19.859], [3.819, 2.101, 26.538], [7.319, 2.102, 26.54], [3.936, 4.918, 21.317], [5.568, 6.05, 26.913], [2.137, 8.88, 21.709], [0.445, 10.061, 21.425], [9.202, 5.592, 17.431], [7.337, 2.319, 21.11], [9.332, 8.748, 21.332], [0.315, 8.824, 25.156], [9.072, 3.246, 26.962], [3.819, 8.823, 25.153], [8.821, 2.387, 16.368], [5.57, 10.254, 23.406], [3.823, 6.102, 24.954], [7.565, 0.976, 14.95], [5.542, 7.517, 22.857], [7.313, 8.822, 25.155], [9.064, 9.936, 25.439], [7.317, 6.104, 24.954], [9.065, 0.802, 26.912], [2.168, 4.899, 23.249], [0.391, 6.241, 22.803], [5.567, 9.94, 25.442], [7.324, 3.573, 25.146], [2.068, 3.243, 26.956], [0.166, 1.024, 22.765], [3.978, 2.436, 21.306], [5.603, 3.665, 21.733], [9.068, 4.979, 23.336], [0.32, 6.104, 24.953], [5.572, 4.69, 25.431], [5.568, 0.805, 26.919], [0.316, 7.347, 26.542], [8.925, 10.137, 23.062], [3.818, 7.348, 26.542], [5.507, 8.379, 19.65], [9.063, 8.492, 26.967], [5.56, 4.989, 23.315], [9.012, 3.675, 21.752], [7.299, 4.95, 21.44], [7.364, 6.44, 22.852], [0.318, 2.1, 26.536], [2.067, 6.048, 26.909], [3.822, 3.572, 25.144], [2.067, 0.801, 26.909], [0.315, 0.853, 24.953], [5.654, 2.278, 23.158], [7.231, 0.957, 22.837], [7.314, 7.347, 26.543], [9.975, 2.857, 14.039], [8.664, 1.474, 19.551], [2.067, 9.935, 25.437], [3.869, 1.016, 22.827], [3.826, 6.317, 22.832], [9.173, 7.407, 22.939], [8.95, 2.231, 23.209], [2.139, 10.214, 23.322], [5.379, 0.245, 16.38], [3.825, 0.853, 24.955], [2.067, 8.491, 26.965], [2.264, 3.702, 21.497], [1.898, 2.156, 22.709], [7.315, 0.853, 24.956], [0.32, 3.573, 25.142], [5.564, 8.494, 26.971], [2.071, 4.687, 25.431], [9.068, 6.05, 26.911], [5.57, 3.248, 26.957], [8.408, 5.47, 18.893], [2.516, 8.112, 16.795], [2.267, 6.326, 15.538], [7.875, 9.433, 16.765], [0.529, 7.57, 21.215], [6.592, 1.397, 16.416], [6.345, 10.356, 21.132], [0.005, 8.519, 18.066], [5.521, 8.794, 21.247], [1.846, 3.2, 19.505], [1.4, 2.337, 18.046], [2.09, 7.426, 23.168], [8.536, 7.143, 15.406], [8.632, 10.141, 20.03], [2.628, 1.265, 17.671], [3.214, 5.571, 16.672], [2.285, 9.1, 19.507], [10.385, 1.49, 18.383], [3.103, 7.445, 14.31], [5.952, 7.527, 16.206], [1.606, 8.047, 18.305], [9.57, 1.574, 15.027], [6.756, 5.529, 18.577], [1.226, 3.474, 16.824], [5.816, 2.847, 16.128], [7.303, 8.092, 21.504], [7.336, 8.284, 15.636], [9.711, 0.074, 13.681], [3.78, 7.672, 21.295], [0.49, 1.02, 15.753], [7.161, 1.436, 18.113], [8.872, 3.838, 19.529], [7.027, 9.076, 14.013], [0.351, 4.644, 21.476], [10.053, 2.019, 21.008], [3.917, 10.047, 21.444]]}, "structure_after_r2SCAN": {"cell_angstrom": [10.5, 10.5, 32.0], "elements": "O O Si O O O O O O Si Si O Si Si Si O O O Si O O O Si O O O Si Si O O Si O O O Si O Si O O Si O O O O O Si O Si O Si Si O O Si Si Si O O O O O Si O O O O Si Si O O O O Hf O O Hf Hf O O Hf O O O Hf O O O O O O O O O Hf O O O Hf Hf O O Hf O Hf O O Hf O Hf O Hf O O O Hf O Hf Hf O O O O O Hf Hf O Hf Hf Hf Hf O O O O O O Hf O O O O Hf O O Tc O Tc O O Tc O O Tc O Tc O O O O O O O O O Tc Tc O O O O Tc O O O O O O O O O", "tags": "011110111000001011111011111000010110111000100010011000110110111011010101211221211111222112112222112221111222212121111222221121121111112211222222111111111111111111111111111111111111", "positions_angstrom": [[4.499, 5.243, 7.853], [1.647, 2.494, 9.784], [5.205, 4.445, 11.746], [4.731, 9.448, 13.727], [2.064, 9.69, 13.657], [5.368, 9.921, 7.683], [6.224, 5.702, 11.963], [0.204, 8.446, 12.279], [8.064, 7.139, 10.677], [0.792, 3.009, 8.504], [7.914, 2.068, 6.229], [8.447, 5.785, 8.363], [2.76, 0.124, 5.489], [0.438, 2.083, 5.719], [8.798, 5.908, 9.936], [2.792, 8.955, 5.076], [2.105, 3.302, 12.196], [10.311, 6.233, 10.349], [0.693, 7.222, 11.282], [8.324, 4.519, 10.631], [5.823, 6.78, 9.596], [0.823, 3.657, 5.334], [2.986, 8.186, 10.304], [5.852, 1.138, 9.69], [6.066, 8.388, 11.72], [7.985, 1.918, 10.769], [1.179, 2.261, 11.363], [3.788, 9.513, 7.877], [1.086, 4.467, 7.785], [6.609, 2.054, 5.224], [2.963, 7.455, 5.906], [3.318, 6.698, 9.778], [4.731, 3.863, 5.599], [5.803, 2.944, 11.856], [4.558, 5.807, 9.328], [4.02, 1.155, 5.071], [2.382, 4.803, 12.727], [1.394, 8.178, 10.167], [3.366, 8.281, 11.873], [8.201, 5.135, 6.906], [9.337, 1.757, 5.476], [6.716, 5.608, 6.337], [10.203, 2.871, 11.597], [8.079, 3.522, 6.933], [2.84, 0.066, 7.108], [6.01, 0.874, 8.099], [4.637, 4.484, 10.235], [5.057, 2.26, 5.757], [9.622, 5.495, 6.135], [9.046, 3.083, 10.51], [6.447, 1.629, 11.128], [3.342, 8.028, 7.384], [1.396, 0.926, 5.029], [5.08, 5.308, 6.324], [0.694, 9.958, 12.808], [3.32, 8.728, 13.427], [7.493, 1.018, 7.42], [1.152, 0.666, 11.737], [1.627, 6.079, 12.041], [1.676, 6.366, 5.923], [3.998, 4.848, 12.744], [6.112, 9.505, 12.881], [9.758, 3.062, 9.064], [4.261, 6.503, 5.526], [3.587, 9.433, 9.484], [1.006, 6.169, 16.431], [0.707, 5.04, 6.273], [6.514, 7.015, 11.046], [0.707, 1.94, 7.301], [1.986, 5.014, 14.311], [5.08, 1.998, 7.37], [6.32, 0.446, 12.213], [9.651, 4.413, 25.799], [2.227, 6.082, 19.113], [9.276, 6.568, 20.212], [4.4, 1.826, 26.904], [7.9, 1.827, 26.906], [4.503, 4.65, 21.686], [6.149, 5.776, 27.279], [2.705, 8.6, 22.059], [1.026, 9.787, 21.773], [9.152, 5.437, 17.721], [7.941, 2.059, 21.453], [9.909, 8.485, 21.682], [0.896, 8.55, 25.523], [9.652, 2.971, 27.328], [4.399, 8.549, 25.52], [9.572, 2.352, 16.471], [6.144, 9.954, 23.747], [4.404, 5.827, 25.32], [8.226, 0.934, 15.164], [6.109, 7.248, 23.253], [7.894, 8.548, 25.521], [9.644, 9.662, 25.806], [7.898, 5.829, 25.32], [9.645, 0.527, 27.278], [2.749, 4.626, 23.613], [0.965, 5.968, 23.164], [6.147, 9.666, 25.809], [7.904, 3.299, 25.512], [2.649, 2.969, 27.322], [0.75, 0.745, 23.131], [4.55, 2.165, 21.69], [6.178, 3.4, 22.09], [9.658, 4.714, 23.704], [0.9, 5.83, 25.319], [6.152, 4.415, 25.797], [6.148, 0.53, 27.285], [0.896, 7.072, 26.909], [9.512, 9.87, 23.415], [4.398, 7.073, 26.909], [6.125, 8.088, 20.073], [9.644, 8.217, 27.333], [6.135, 4.712, 23.675], [9.603, 3.421, 22.119], [7.9, 4.696, 21.837], [7.95, 6.184, 23.249], [0.898, 1.826, 26.902], [2.647, 5.774, 27.275], [4.402, 3.298, 25.51], [2.648, 0.527, 27.276], [0.896, 0.578, 25.319], [6.249, 1.997, 23.498], [7.811, 0.676, 23.194], [7.894, 7.073, 26.91], [11.13, 2.394, 14.297], [9.261, 1.219, 19.947], [2.647, 9.661, 25.804], [4.44, 0.74, 23.194], [4.405, 6.04, 23.201], [9.767, 7.139, 23.3], [9.543, 1.963, 23.555], [2.707, 9.935, 23.675], [5.994, 0.665, 16.579], [4.405, 0.578, 25.321], [2.647, 8.216, 27.331], [2.841, 3.426, 21.876], [2.468, 1.884, 23.081], [7.895, 0.579, 25.322], [0.9, 3.299, 25.508], [6.145, 8.22, 27.338], [2.651, 4.413, 25.797], [9.648, 5.776, 27.277], [6.15, 2.973, 27.324], [8.685, 5.211, 19.308], [2.837, 7.804, 16.984], [2.47, 6.197, 15.639], [8.693, 8.902, 16.425], [1.093, 7.281, 21.545], [7.387, 1.593, 16.632], [6.897, 10.137, 21.477], [0.472, 8.113, 18.528], [6.102, 8.555, 21.662], [2.452, 2.948, 19.847], [2.024, 2.013, 18.428], [2.661, 7.159, 23.513], [9.213, 7.006, 14.479], [9.212, 9.882, 20.375], [3.178, 0.827, 18.177], [3.612, 5.325, 16.471], [2.855, 8.717, 19.775], [10.943, 1.284, 18.678], [3.165, 7.411, 14.401], [6.789, 7.047, 15.766], [2.096, 7.682, 18.613], [10.252, 1.319, 15.236], [7.002, 5.102, 19.301], [1.985, 3.035, 17.098], [6.898, 3.175, 16.405], [7.878, 7.891, 21.969], [8.036, 7.997, 15.17], [10.033, 0.018, 13.768], [4.383, 7.412, 21.667], [0.844, 0.371, 16.089], [7.968, 1.361, 18.301], [9.421, 3.657, 19.857], [7.335, 9.124, 13.877], [0.934, 4.371, 21.84], [10.656, 1.759, 21.346], [4.466, 9.783, 21.792]]}, "run_times": ["melt and quench of 2 cells with the learned potential PET-MAD, 64 runs (180 atoms): 2,883 to 8,793 s each on 4 vCPUs (AMD EPYC, Intel Xeon).", "r²SCAN relaxation, 114 runs (180 atoms): 167 to 1,161 s each on 16 vCPUs (AMD EPYC, Intel Xeon).", "HSE06 single point, 4 runs (180 atoms): 916 to 1,909 s each on 16 vCPUs (AMD EPYC, Intel Xeon).", "r²SCAN relaxation (180 atoms): 895 s on 16 vCPUs (AMD EPYC)."]}